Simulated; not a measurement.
{"formula": "BaTeS3", "space_group": "Pnma", "property": "point defect", "of": {"defect": "N on S's site", "site": ["S", "8d", 0.1232, 0.514, 0.8416]}, "method": {"name": "HSE06 supercell at one k-point, with the atoms held where r²SCAN+rVV10 left them after a search in PBEsol, and corrected for its size", "program": "VASP 6.6.1, with our DFT code for the band gap and the permittivities, and pydefect 0.10.1 for the correction", "known_error": "Only two deep acceptors' levels were checked, which were 0.06 and 0.13 eV deeper than measured; it binds localised holes less deeply than our study in r²SCAN, by up to 2 eV in the widest gaps."}, "notes": ["Charges from +3 to −1 were calculated, in a supercell of 60 atoms whose images lie 10.2 Å apart. There, at one mean-value k-point, away from Γ, VASP relaxed 19 defect structures with PBEsol, and then, with r²SCAN+rVV10, the best at each charge that the defect held. A relaxation stops, often at its first step in the second functional, once it is predicted to gain under 4 meV more in the first or 8 meV in the second, and that gain is counted. One that runs out of steps may have up to 50 meV left. The size correction (after Kumagai and Oba) uses a static permittivity of 11.0 to 17.4 by axis. Of two sites it is on the one that is lowest at a charge of −1, by 0.25 eV in PBEsol. Its other charges were started only there, and on another site its levels may differ.", "Only the nearest neighbours are listed, so longer bonds may be left out.", "The remaining notes are on the crystal's structure and ground state.", "The gap in r²SCAN+rVV10 is typically 20 to 30% too narrow, by our tests."], "caution": "Some of these results are doubtful; see the notes after them.", "values": {"host_band_gap_eV": 2.68, "stable_charges": null, "transition_levels": [{"charges": "+3/+2", "above_valence_band_eV": 0.07, "below_conduction_band_eV": 2.61}, {"charges": "+2/0", "above_valence_band_eV": null, "below_conduction_band_eV": null}, {"charges": "0/-1", "above_valence_band_eV": 1.15, "below_conduction_band_eV": 1.54}]}, "structure": {"cell": {"a": 7.435, "b": 6.912, "c": 10.981}, "sites": [["Ba", "4c", 0.245, 0.25, 0.0869], ["Te", "4c", 0.4767, 0.25, 0.7552], ["S", "4c", 0.1309, 0.25, 0.5556], ["S", "8d", 0.1232, 0.514, 0.8416]], "relaxed_in": "r²SCAN+rVV10", "starting_structure": "a calculated one from the Materials Project"}, "ground_state": {"method": "r²SCAN+rVV10", "program": "our DFT code", "energy_above_hull_meV_per_atom": 0, "magnetic_order": "none"}, "notes_on_the_results": {"notes": ["VASP then ran HSE06 on five of the defect's structures and on the perfect cell, with the atoms held. Those are the states that were stable in r²SCAN or might become so, and the hybrid hasn't tested any other charge. The valence-band top is the perfect cell's highest level, moved by r²SCAN's step from its k-point to the true top, and the gap of 2.7 eV is HSE06's by our DFT code. These values leave out spin–orbit coupling, which narrows the ground state's gap by 0.03 eV.", "As the Fermi level rises through the gap, the defect's charge seems to go from +3 to +2, then 0, then −1. (+3/+2) lies 0.07 eV above the valence-band top and 2.61 eV below the conduction-band bottom. (+2/0) isn't settled: at a charge of +1, a further electron may well be held like the one before it, but this method can't show by how much. Whatever that state's energy, the charges +2 and 0 cross 0.94 eV above the valence-band top and 1.74 eV below the conduction-band bottom. The charge of 0 may not be stable at all, since the state at a charge of +1 may lie lower. (0/−1) lies 1.15 eV above the valence-band top and 1.54 eV below the conduction-band bottom.", "Counting from the valence-band top, the study from r²SCAN+rVV10's energies, in the same gap, has (+3/+2) at 0.13 eV; (+2/0) unsettled at 0.81 eV; (0/−1) at 1.08 eV. That study's energy at a charge of 0 isn't plain r²SCAN's, whose self-interaction tends to spread a carrier. The trapped hole's energy is taken from its orbital, as calculated in the same structure without that carrier.", "At a charge of −1, it has 2 Te at 1.97 to 2.16 Å and 2 Ba at 3.15 to 3.27 Å, where S had 2 Te at 2.38 to 3.34 Å and 3 Ba at 3.28 to 3.38 Å (of which 1 Ba is now 4.47 Å away), and lies 1.0 Å off the site. At a charge of 0, with one unpaired electron and 72% of the atoms' spin on one S and one N, it has 2 Te at 1.98 to 2.12 Å and 2 Ba at 3.21 to 3.31 Å, where S had 2 Te at 2.38 to 3.34 Å and 3 Ba at 3.28 to 3.38 Å (of which 1 Ba is now 4.56 Å away), and lies 1.1 Å off the site. At a charge of +2, with one unpaired electron and 84% of the atoms' spin on one N and one S, it has 1 S at 1.64 Å, 2 Te at 2.08 to 3.12 Å and 1 Ba at 2.72 Å, where S had 2 Te at 2.38 to 3.34 Å and 3 Ba at 3.28 to 3.38 Å (of which 2 Ba are now 4.11 to 4.50 Å away), and lies 1.1 Å off the site, and one S atom has moved 1.9 Å towards the defect's site. At a charge of +3, it has 1 S at 1.50 Å and 2 Ba at 2.88 to 2.95 Å, where S had 2 Te at 2.38 to 3.34 Å and 3 Ba at 3.28 to 3.38 Å (of which 1 Ba is now 4.97 Å away and 2 Te are now 3.79 to 4.48 Å away), and lies 1.7 Å off the site, and one S atom has moved 1.2 Å towards the defect's site, and two S have formed a bond of 2.40 Å.", "At a charge of +3, HSE06 leaves a force of 1.3 eV/Å, net of any in the perfect cell, on an atom, so that state might gain up to some tenths of an eV by relaxing. With self-interaction taken out, the study in r²SCAN traps a hole 1.08 eV from the valence-band top, at a charge of 0. Methods can differ by half an eV or more on such a carrier, even on one structure.", "That near the valence-band top, and at so high a charge, (+3/+2) may not lie in the gap at all, given the error of the correction for the cell's size.", "HSE06 often makes so wide a gap too narrow, by a few tenths of an eV or, in the widest, by over 2 eV, so levels may lie further from one edge or both than is given, and one just inside the true gap may be missed."]}, "run_times": {"this_property": ["Our DFT code, r²SCAN single point, 2 runs (20 atoms): 11 s (24 k-points) and 19 s (72 k-points) on 4 vCPUs (AMD EPYC).", "Our DFT code, r²SCAN single point with band energies, 2 runs (20 atoms, 24 k-points): 7 s (bands at 16 k-points) and 10 s (bands at 44 k-points) on 16 vCPUs (AMD EPYC).", "Our DFT code, r²SCAN single point with band energies (20 atoms, 24 k-points, bands at 14 k-points): 16 s on 4 vCPUs (AMD EPYC).", "Our DFT code, HSE06 single point with band energies (20 atoms, 24 k-points, bands at 3 k-points): 2.4 min on 32 vCPUs (AMD EPYC).", "Our DFT code, r²SCAN single point with band energies (20 atoms, 54 k-points, bands at 4 k-points): 27 s on 4 vCPUs (AMD EPYC).", "Our DFT code, r²SCAN DFPT Γ-point phonons, permittivity and Born charges with their ground state (20 atoms, 36 k-points, 75-point k-mesh for the density and further k-points of its own for the field's response): 2.1 min on 16 vCPUs (AMD EPYC).", "Our DFT code, r²SCAN DFPT Γ-point phonons with their ground state (20 atoms, 96 k-points): 2.2 min on 16 vCPUs (AMD EPYC).", "pydefect, finite-size charge corrections, 32 runs: 2 to 4 s each on 4 vCPUs, summing to 78 s.", "Its runs, timed or not, include those on the perfect crystal, and the semilocal search for the defect's structures."]}}